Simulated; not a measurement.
{"formula": "Ca3TeO6", "space_group": "R-3", "property": "relaxed structure and formation energy", "method": {"name": "r²SCAN", "program": "dft", "known_error": "On oxides and halides in our tests, it missed measured formation enthalpies by 0.07 eV per atom and volumes by 1% on average. Its competing phases and elements may have used any of our builds. Put on one zero, their energies agreed within 0.13 meV per atom in nine of ten, but about one magnetic run in fifty ended in another state."}, "notes": ["A learned potential took the relaxation's first steps, and DFT finished it. No distortion of lower symmetry was looked for, except any that an order of spins or orbitals brings, so the crystal may be unstable against one.", "The values with spin–orbit coupling rest on a further run, with no atom moved. All the others leave it out.", "The hull is built from a list of measured and predicted phases of these elements, in the same method. Most of those were relaxed by a learned potential and then loosely by DFT, which in a few left the potential's cell as it was.", "A label such as Te1 counts that element's sites, in the structure's order.", "The formation energy is relative to fcc Ca, trigonal Te and O₂ molecules.", "The gap in r²SCAN is typically 20 to 30% too narrow, by our tests."], "values": {"formation_energy_eV_per_atom": -2.62, "energy_above_hull_meV_per_atom": 0, "cohesive_energy_eV_per_atom": 5.18, "band_gap_eV": 3.83, "gap_is_direct": false, "least_direct_gap_eV": 4.12, "density_g_per_cm3": 4.06, "volume_Å3_per_atom": 14.07, "magnetic_order": "none", "formation_energy_with_spin_orbit_eV_per_atom": -2.613, "band_gap_with_spin_orbit_eV": 3.84, "least_direct_gap_with_spin_orbit_eV": 4.13, "dimensions_of_bonding": 3, "is_polar": false, "nearest_neighbours_Å": {"Te–O": 1.93, "Ca–O": 2.29}, "neighbours": {"Ca": "6 O at 2.29 to 2.48 Å", "Te1": "6 O at 1.93 Å [TeO₆ octahedron]", "Te2": "6 O at 1.94 Å [TeO₆ octahedron, angles 87 to 93°]", "O1": "1 Te at 1.93 Å and 3 Ca (1 at 2.30, 1 at 2.37 and 1 at 2.38 Å)", "O2": "1 Te at 1.94 Å and 3 Ca (1 at 2.29, 1 at 2.36 and 1 at 2.48 Å)"}, "shortest_distances_of_other_pairs_Å": {"Ca–Ca": 3.45}, "lowest_mixture_of_other_formulas": [{"formula": "Ca2TeO5", "space_group": "P2_1/c", "share_of_atoms": 0.8, "formation_energy_eV_per_atom": -2.377, "structure_is_by_analogy": true}, {"formula": "CaO", "space_group": "Fm-3m", "share_of_atoms": 0.2, "formation_energy_eV_per_atom": -3.219, "structure_is_from": "the Materials Project"}], "energy_above_that_mixture_meV_per_atom": -75}, "structure": {"cell": {"a": 9.392, "c": 11.05}, "sites": [["Ca", "18f", 0.0389, 0.2684, 0.2085], ["Te", "3a", 0, 0, 0], ["Te", "3b", 0, 0, 0.5], ["O", "18f", 0.0262, 0.1767, 0.8955], ["O", "18f", 0.0287, 0.1863, 0.4047]], "relaxed_in": "r²SCAN", "before_relaxation": {"source": "a calculated one from the Open Quantum Materials Database", "space_group": "R-3", "cell": {"a": 9.388, "c": 11.04}, "sites": [["Ca", "18f", 0.0388, 0.2682, 0.2082], ["Te", "3a", 0, 0, 0], ["Te", "3b", 0, 0, 0.5], ["O", "18f", 0.0264, 0.1781, 0.8945], ["O", "18f", 0.0282, 0.1878, 0.404]]}}, "notes_on_the_results": {"notes": ["Through its 6 O, Ca shares edges with 4 Ca and 2 Te, and corners with 4 Ca (Ca–O–Ca 113 to 119°) and 2 Te. Through its 6 O, each Te shares edges with 6 Ca, and corners with 6 Ca.", "Another structure of this formula, one from the Materials Project in space group P2_1/c, lies 2 meV per atom above the crystal, which counts as a tie, and its volume is about 8% smaller.", "The relaxed crystal is itself among the listed phases, one built by analogy with a form of Mg₃TeO₆.", "No moments survive from a start with parallel spins.", "The band gap is indirect, from the zone-boundary point k = (0.5, 0.5, 0) to Γ. The least direct gap lies at Γ. Here k is in the reciprocal axes of the conventional cell."]}, "run_times": {"relaxation_and_ground_state": ["The learned potential PET-MAD, first guess at the structure, which DFT may not use (20 atoms): 13 s on 4 vCPUs (AMD EPYC).", "r²SCAN single point, 3 runs (20 atoms): from 9 s (3×3×3 k-mesh) to 17 s (128 k-points) on 4 vCPUs (AMD EPYC), summing to 41 s.", "r²SCAN relaxation (20 atoms, 32 k-points, 4 steps): 7 s on 16 vCPUs (AMD EPYC).", "r²SCAN single point with band energies (20 atoms, 32 k-points, bands at 55 k-points): 21 s on 16 vCPUs (Intel Xeon).", "r²SCAN single point with band energies (20 atoms, 32 k-points, bands at 31 k-points): 17 s on 4 vCPUs (AMD EPYC).", "r²SCAN+SOC single point with band energies (20 atoms, 3×3×3 k-mesh, bands at 9 k-points): 9 s on 16 vCPUs (AMD EPYC).", "Together these used 15 vCPU-minutes."]}}